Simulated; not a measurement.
{"film": "Ti5Si3", "face": "Ti₅Si₃(0001)", "precursor": "Ti(CH3)2Cp2", "co_reactants": ["Si3H8"], "abbreviations": {"CpH": "cyclopentadiene, C5H6", "Cp": "cyclopentadienyl, C5H5"}, "about": "A calculated cycle of thermal atomic layer deposition (ALD), in growth on one face of the film itself, so it says nothing of nucleation on another material. Its values are calculated, and use a measurement only where they say so. The precursor and the process may never have been tried, and volatility wasn't calculated. * marks an adsorbed species, (g) a gas and (s) a solid. Formulas show which atoms are joined, and no multiple bonds.", "caveat": "In rev-vdW-DF2's tests of this slab with Cl, CO and an adatom, a finer k-mesh than the energies' moved an energy of adsorption by up to 0.005 eV (0.2%), and more held layers by 0.08 eV (3.8%), where the percentages are of those energies' mean size. The moments lie in the slab's held underside, and the calculated crystal has none. They vary by a few μB a cell with the method and the k-mesh, at little cost in energy. r²SCAN+rVV10 would make the clean slab a stronger magnet, and 10 meV an atom lower than without spin, but that state isn't used.", "series": ["Thermal ALD on Ti₅Si₃(0001) with Si3H8, in which the metal's precursor changes", "Thermal ALD on Ti₅Si₃(0001) from Ti(CH3)2Cp2, in which the co-reactant changes", "Thermal ALD from Ti(CH3)2Cp2 and Si3H8, in which the film or its face changes"], "conditions": "Ti(CH3)2Cp2 at 10 Pa for 2 s, then Si3H8 at 100 Pa for 10 s, each followed by 5 s in vacuum.", "method": {"slab": "The slab was cut from the crystal at rev-vdW-DF2's lattice (a = 7.444, c = 5.105 Å), and is 7.7 Å thick, with its lowest 53% of atoms held and Si and Ti outermost. In rev-vdW-DF2 it had the lowest surface energy of 13 endings of 3 low-index faces that aren't polar, each in its smallest cell, at chemical potentials midway between those of the film's equilibria with its two neighbouring solids. It's a magnet in rev-vdW-DF2, with up to 0.3 μB on an atom, and the learned potentials that proposed its structures take no spin.", "dft": "Plane-wave PAW DFT in our DFT code. Each adsorbed fragment and each step was calculated alone on a slab about 11 to 14 Å wide. Learned potentials proposed poses and paths, and rev-vdW-DF2 gave the structures and the adsorbates' harmonic vibrations. r²SCAN+rVV10, optB88-vdW and RPBE are single points on those. optB88-vdW is close kin to rev-vdW-DF2, so their agreement shows little. RPBE has no dispersion, and can leave a molecule unbound on those structures, which acts as a false barrier to its landing, so its kinetics means little for bulky precursors. r²SCAN+rVV10 would make this slab a magnet, so for states with a moment it ran without spin, and rev-vdW-DF2's change with spin was added. ", "network": "The steps were listed by rule: the loss of each ligand, the scissions of small fragments, chosen transfers of H and of ligands, and the ways to volatile products. A step outside that list may be faster. A metal complex or silane that any of our cycles doses is taken only in the pose in which it lands, even where a step makes it on the face. Some have a form that is lower by 0.2 to about 2 eV, so such a step can be far too slow. A larger ligand breaks down only by the one or two routes that a rough search with the learned potential PET-MAD found easiest, and takes H in one order. That choice matters: for one Ru precursor, adding other cycles' carbon fragments cut the growth 7 to 600 times, and the precursor's own deposition thousands of times.", "rates": "Harmonic transition-state theory, on the adsorbates' own modes less a saddle's lowest, with those under 50 cm⁻¹ raised to that, and ideal gases with their full entropy. There's no tunnelling, and equivalent paths count once. Diffusion and a molecule's landing in its adsorbed state are assumed to have no barrier. An atom joins or leaves a solid, with no barrier, as a bare adatom. On a flat face a lone one usually lies well above the solid, so the last ligand may leave more easily at a real step or island. A metal atom can also do so with one of the face's O, as at a kink, and in a further run with one halogen. Either can give etching, which may or may not be real. Where DFT's layers of a compound film's own elements, or of Al or Zn, gather into islands, atoms also pass straight between those and the solids, which can speed etching as well as growth, though a step's values are a lone adatom's. Other atoms first have to leave theirs.", "simulation": "Our own mean-field rate equations, with 15 sites a nm² and nothing fitted to measurements, ran from the clean face for up to 100 cycles. Residues can go on building up for thousands, so even a growth that isn't marked as still changing may later fall, or stop. By-products never return, one with a metal, Si or B but no C or H leaves no faster than its vapour pressure in that functional allows (where it isn't also a reactant, and the calculated solids and 100 Pa of O2 can make it up; RPBE's is often many powers of ten above the others', and can give false etching), and the face keeps its structure. In a cycle, residues stay on top and block the face, and a solid that their chemical potentials favour is only noted. The precursor was also run by itself, on the steps that all its cycles on this face share, and once more with its metal's carbides, nitrides, oxides and phosphides free to grow and one atomic layer of the film within reach. Any carbon of its own can also become graphite, with no barrier, in a third such run, and in no other. In those three its own O, and its N except on a nitride, are crowded as its other fragments are. No other solid has a surface of its own, so the model can miss the growth of an oxide that ends a real window. The cycles ended sooner only where they repeated exactly, or were very slow to integrate. Any others are marked as still changing if their deposit varied by over 5% plus 0.005 atoms a nm² in the last 30, unless they swing. A swing's mean can depend on the time steps. The metal and each calculated compound of the film's two elements can grow, with no barrier to nucleation or to mixing, though a bare metal atom reaches a compound only through its pure solid, and one atomic layer of the earlier film can react in each cycle, or in the whole of a reactant's run by itself. Many windows rest on that depth. Si or B that nothing takes up stays adsorbed, so its dose limits itself by assumption. Bare foreign adatoms that are under 1e-20 a site name no solid, unless the face also holds islands of them, or bare carbon chains.", "crowding": "A fragment's binding weakens as in DFT's layers of it, or of one with the same two or more atoms other than H, and steeply beyond the densest, which a small cell can make too sharp for a large ligand. Any other, and NH3, is raised by the layer's spreading pressure times its van der Waals footprint, and if it's volatile by at most its binding. Any attraction in DFT's layers is left out, unless single atoms gather into islands. A gas with a calculated vapour pressure counts as volatile above 1e-4 Pa, a sharp switch that can itself start or stop the growth. Only this cycle's own layers lend their curves, so another cycle on this face may crowd the same fragment differently. A molecule that may lie on top of the layer takes almost no room, so one that evaporates slowly can pile up past a layer. A metal complex's saddle is raised as its reactants are, and any other by the mean of its two sides. There are no hydrogen bonds between unlike species, so NH3 and H2O are hindered too much. In 5678 of our rev-vdW-DF2 calculations of a fragment or a saddle in a layer of another, made after this rule was chosen, the mean rise was 0.52 eV, and 0.80 eV by this rule, whose mean error was 0.50 eV (77% of the rises' mean size). 40% of those layers were of O, CO, Cl or F, and 75% on pure metals. A full layer can jam, since a step's products need their whole size in it, which can give a false lack of growth. Growth can be very sensitive to those sizes: making one residue 7% smaller cut one cycle's a hundredfold, and giving fragments that differ only in H their own sizes, in place of one, moved some onsets by over 200 K, in several functionals alike. The model also assumes that H crowds only H, that bare metal atoms crowd only each other, that a co-reactant's own O, N, halogen, Si, B, Al or Zn species crowd only each other (but for O beside a halide or oxide precursor), and that all the rest crowd each other. In DFT's layers those groups do crowd each other. The assumption stands in for a real layer's defects and for reactions on top of it, so the groups' amounts can add up to more than a real face holds. One further run has a single group. Where a layer was calculated in two cells, and its lone fragment binds more strongly in the wider one than in the narrower, that gain is left out, as is any smaller repulsion."}, "checks_against_measurements": ["This model missed our pass mark against published processes (70% of each outcome right, and temperatures within 50 K, better than guessing their median and 75% in order). So did an earlier version, whose cases guided its changes. It ran at its own doses, on flat faces, and is fitted to no case, but wasn't built blind to any. Growth counted, self-limited or not, at any temperature that the paper tried, unless one foreign solid stayed favoured. The figures are rev-vdW-DF2's. Its new cases are too few for a pass. Of 6 processes that grew the metal, it grew it in 3, but all of those are just old cases with one more dose. In 6 that grew an oxide or a nitride, it grew no metal, but nothing else either. For 7 precursors, its temperatures of decomposition were a mean 219 K from the published ones (42% of the absolute temperature; +162 K with its sign), or 120 K (23%; +40 K) if their carbon can become graphite, against 85 K for guessing their median. Many of the published ones are only upper bounds, and one is disputed. On the old cases, which are no test of the changes, it grew the metal in 19 of the 24 that did (RPBE in 4, and rev-vdW-DF2 in 2 if every adsorbate crowds every other), and wrongly in 3 of the 11 that didn't. It was off by 78 K (16%; +58 K) in 18 lowest reported temperatures of growth, against 47 K for guessing, and by 267 K (50%; +255 K) in 8 of decomposition, or 126 K (24%; +37 K) with graphite, against 86 K. Temperatures outside 50 to 650 °C count as those ends, and without graphite 9 of the 15 precursors didn't decompose below 650 °C. Most of the processes that grew the metal burn the ligands of Ru, Rh or Ir, and none confirms the model's growth from a chloride, or of a silicide or an aluminide.", "The model also missed our pass mark on published processes for Co, Cu, Ni, Pt, W and four nitrides, with no silicide or aluminide among them. They were listed beforehand, but the model was then changed after runs on closely related cycles, and a few weren't calculated. In rev-vdW-DF2 it grew the metal in 13 of 15 that did (7 if every adsorbate crowds every other, and 4 in RPBE), though two of those were only a Cu precursor's own decomposition. The count stayed at 13 until more of nitrogen's steps were added, which made it 14, but that came after these results had been seen, so the gain is no test. It grew the metal in just 2 of 12 more that had been set aside as poorer tests. It grew a conducting nitride in 2 of 10 that did, and only from 450 °C. Of 28 that gave an oxide, another nitride or nothing, it wrongly grew the conductor in 11 (4 with that crowding), and nothing in 14. With O₂ or O₃ as the only co-reactant, all 12 processes of Co, Cu, Ni and W really gave oxides, but it gave the metal in 7. It was off by a mean 122 K (23% of the absolute temperature; +89 K with its sign) in 11 lowest reported temperatures of growth, most of all on the nitrides, against 79 K for guessing their median. In 11 temperatures of decomposition, many only bounds and none on Cu or Ni, it was off by 264 K (51%; +264 K), or 135 K (26%; +84 K) with graphite, against 66 K. Those figures count as 650 °C the 2 that didn't grow below that, and the 7 that didn't decompose (1 with graphite).", "Against the tabulated enthalpies of 26 whole reactions of 12 precursors (halides, carbonyls and RuO₄), for each molecule of precursor, the mean absolute error was 1.57 eV (47% of the mean size) in rev-vdW-DF2, 1.59 (47%) in r²SCAN+rVV10, 1.94 (57%) in optB88-vdW and 1.76 (52%) in RPBE. Every one was too far uphill in every method, so the methods' spread doesn't show this error. VASP repeated three of them in all but RPBE, and was a further 0.05 to 0.36 eV uphill (2% to 13% of the error). In rev-vdW-DF2, 93 differences between them of over 0.3 eV (5.1 on average) were 15% off, and 95% had the right sign. So rev-vdW-DF2 missed our pass mark (0.5 eV and 15%). For 3 that burn two precursors' ligands, the mean absolute error was 5.53 eV (8.9% of the mean size) in rev-vdW-DF2, 4.46 (7.1%) in r²SCAN+rVV10, 5.67 (9.1%) in optB88-vdW and 4.88 (7.8%) in RPBE. So rev-vdW-DF2 missed our pass mark (the same).", "Against 15 barriers of small molecules on Ru, Rh, Ir and NiAl, derived from measurements (three are those of functionals that match molecular beams, one of them RPBE), the mean absolute error was 0.41 eV (46% of the mean size) in rev-vdW-DF2, 0.50 (55%) in r²SCAN+rVV10, 0.35 (39%) in optB88-vdW and 0.16 (18%) in RPBE. On average rev-vdW-DF2 put the 7 from the gas 0.56 eV (77%) too low, the 5 splittings on the surface 0.29 eV (31%) too low and the 3 recombinations 0.28 eV (22%) too high. In rev-vdW-DF2, 29 differences between them of over 0.2 eV (0.87 on average) were 58% off, and 86% had the right sign. So rev-vdW-DF2 missed our pass mark (0.2 eV and 25%, with differences under 50% off and 85% right in sign). RPBE met it. Trends between faces are barely tested. No measured case had a halogen, a precursor or a large ligand, or was on Mo or a silicide.", "Against 9 binding energies of H, O and small molecules on Ru, Rh and Ir, derived from measurements, the mean absolute error was 0.33 eV (29% of the mean size) in rev-vdW-DF2, 0.49 (43%) in r²SCAN+rVV10, 0.33 (29%) in optB88-vdW and 0.29 (25%) in RPBE. In rev-vdW-DF2, all of them were too strong. RPBE's error is mostly that of NH₃ and two alkanes, which it binds too weakly or not at all. In rev-vdW-DF2, 7 differences between them of over 0.2 eV (0.61 on average) were 25% off, and 100% had the right sign. So rev-vdW-DF2 missed our pass mark (0.2 eV and 25%, with differences under 50% off and 85% right in sign). Trends between faces are barely tested. No measured case had a halogen, a precursor or a large ligand, or was on Mo or a compound."], "this_network": {"fragments": 68, "steps": {"with a saddle": 88, "with no saddle on their lowest proposed path": 5, "with an estimated top": 7, "left out for want of a value": 1}, "layers": 12, "left_out": ["SiH3SiH2SiH2* → SiH2SiH2* + SiH3*"]}, "how_steps_are_given": "Each functional's list is the reaction energy and the barrier (electronic, in eV), and log10 of the rate constant per second at 200, 300 and 400 °C. All are for the bare face, and count from reactants that lie apart, so crowding changes them. A rate is the constant times each reactant's coverage, and a landing's is for one site at its dose's pressure. The bonds and the prefactor are rev-vdW-DF2's, and the prefactor goes with the electronic barrier at 300 °C. The lists of fastest steps rank only scissions, chosen transfers and desorption, and not additions or most other reverse steps, which may be faster.", "cycle": {"simulation": "rev-vdW-DF2's at 400 °C", "outcome": "no growth of Ti5Si3, with solid SiC favoured", "route": "A closed route for one unit of film, which doesn't run at any useful rate. It's pieced together from the commonest steps in any of that simulation's cycles, with a preference for taking up a co-reactant and for ordinary by-products.", "net": {"reaction": "5 Ti(CH3)2Cp2(g) + 13/2 Si3H8(g) → Ti5Si3(s) + 10 cyclo[CH(SiH3)CHCHCHCH](g) + 5 C2H4(g) + 3 H2(g) + 13/2 SiH4(g)", "electronic energy, and free energy at 200, 300 and 400 °C with each gas at 1 bar, in eV": {"rev-vdW-DF2": [6.58, -2.61, -4.26, -5.87], "r²SCAN+rVV10": [8.63, -0.57, -2.21, -3.83], "optB88-vdW": [7.27, -1.92, -3.57, -5.18], "RPBE": [4.88, -4.31, -5.96, -7.57]}, "agreement": "The functionals agree on the sign at 300 °C, where they differ by up to 3.75 eV, or 94% of its mean size.", "by_other_methods": {"about": "Enthalpy at 298 K, partly from measurement. The gases and the solid's free atoms are in each method, in Gaussians, with rev-vdW-DF2's vibrations. The atoms condense by their elements' measured enthalpies of sublimation (CRC Handbook, 2000), and a compound forms from its elements in rev-vdW-DF2. It has no spin–orbit coupling, whose lowering of a heavy atom would put deposition further downhill. No rate or simulation uses it. Against the tabulated enthalpies of 12 reductions of gaseous halides and oxides by H₂, the mean absolute error was 0.46 eV (20% of the mean size) in ωB97M-V, 0.55 (23%) in ωB97M(2) and 0.35 (15%) in CCSD(T). So ωB97M-V missed our pass mark (0.5 eV and 15%). On the 26 reactions by which the slabs' methods were checked, the mean absolute error was 0.72 eV (21% of the mean size) in ωB97M-V, 0.85 (25%) in ωB97M(2) and 0.32 (9.4%) in CCSD(T). On the 3 that burn ligands, the mean absolute error was 1.68 eV (2.7% of the mean size) in ωB97M-V, 1.68 (2.7%) in ωB97M(2) and 0.32 (2.1%) in CCSD(T) (on the 1 that gave a value). No scored case had Rh or Ir.", "enthalpy_at_25_°C_eV": {"CCSD(T)": 5.61, "ωB97M-V": 2.47, "ωB97M(2)": 4.7}}}, "doses": [{"dose": "Ti(CH3)2Cp2", "sum": "5 Ti(CH3)2Cp2(g) + 3 Si* → Ti5Si3(s) + 10 cyclo[CCCCHCH]* + 5 C2H4(g) + 40 H*", "steps": [{"step": "Ti(CH3)2Cp2(g) → Ti(CH3)2Cp2*", "times": "5", "rev-vdW-DF2": [-1.81, 0.0, 3.7, 3.7, 3.7], "r²SCAN+rVV10": [-1.92, 0.0, 3.7, 3.7, 3.7], "optB88-vdW": [-1.82, 0.0, 3.7, 3.7, 3.7], "RPBE": [-0.14, 0.0, 0.1, -0.1, -0.2]}, {"step": "Ti(CH3)2Cp2* → Ti(CH2)(CH3)Cp2* + H*", "times": "5", "note": "Its top isn't a converged saddle, but is held where a learned potential's was.", "rev-vdW-DF2": [-1.99, 0.57, 9.0, 9.7, 10.2], "r²SCAN+rVV10": [-1.88, 0.71, 7.5, 8.5, 9.2], "optB88-vdW": [-1.64, 0.69, 7.6, 8.6, 9.3], "RPBE": [-0.64, 1.22, 2.0, 3.9, 5.3], "log10_prefactor": 14.7}, {"step": "Ti(CH2)(CH3)Cp2* → Ti(CH3)Cp2* + CH2*", "times": "5", "rev-vdW-DF2": [-1.8, 1.02, 0.2, 2.4, 3.9], "r²SCAN+rVV10": [-1.89, 0.95, 0.9, 3.0, 4.4], "optB88-vdW": [-1.75, 0.77, 2.9, 4.6, 5.8], "RPBE": [-1.6, 0.31, 7.7, 8.6, 9.2], "bonds_at_the_saddle": "Ti–C 3.02 Å", "log10_prefactor": 11.3}, {"step": "Ti(CH3)Cp2* → TiCp2* + CH3*", "times": "5", "rev-vdW-DF2": [-0.87, 0.62, 7.0, 8.1, 8.9], "r²SCAN+rVV10": [-0.93, 0.71, 6.0, 7.3, 8.2], "optB88-vdW": [-0.86, 0.6, 7.2, 8.3, 9.0], "RPBE": [-0.85, 0.56, 7.5, 8.6, 9.3], "bonds_at_the_saddle": "Ti–C 3.20 Å", "log10_prefactor": 13.5}, {"step": "TiCp2* → Ti(cyclo[CCHCHCHCH])(Cp)* + H*", "times": "5", "rev-vdW-DF2": [-1.16, 0.76, 4.8, 6.2, 7.1], "r²SCAN+rVV10": [-1.19, 0.68, 5.7, 6.9, 7.7], "optB88-vdW": [-1.13, 0.78, 4.6, 6.0, 7.0], "RPBE": [-1.44, 0.55, 7.1, 8.1, 8.8], "bonds_at_the_saddle": "C–H 1.48 Å", "log10_prefactor": 12.9}, {"step": "Ti(cyclo[CCHCHCHCH])(Cp)* → Ti(Cp)* + cyclo[CCHCHCHCH]*", "times": "5", "note": "Its top isn't a converged saddle, but is held where a learned potential's was.", "rev-vdW-DF2": [0.05, 0.7, 6.1, 7.2, 8.0], "r²SCAN+rVV10": [0.02, 0.66, 6.6, 7.6, 8.3], "optB88-vdW": [0.05, 0.69, 6.3, 7.3, 8.1], "RPBE": [-0.12, 1.0, 2.9, 4.5, 5.7], "log10_prefactor": 13.3}, {"step": "Ti(Cp)* → Ti(cyclo[CCHCHCHCH])* + H*", "times": "5", "rev-vdW-DF2": [-0.74, 0.77, 5.8, 6.9, 7.7], "r²SCAN+rVV10": [-0.78, 0.84, 5.1, 6.4, 7.3], "optB88-vdW": [-0.58, 0.88, 4.6, 6.0, 6.9], "RPBE": [-0.17, 1.09, 2.4, 4.2, 5.4], "bonds_at_the_saddle": "C–H 1.52 Å", "log10_prefactor": 13.7}, {"step": "Ti(cyclo[CCHCHCHCH])* → Ti* + cyclo[CCHCHCHCH]*", "times": "5", "rev-vdW-DF2": [0.32, 0.75, 4.6, 5.9, 6.9], "r²SCAN+rVV10": [0.43, 0.9, 3.0, 4.6, 5.8], "optB88-vdW": [0.36, 0.74, 4.7, 6.1, 7.1], "RPBE": [0.55, 0.95, 2.5, 4.3, 5.5], "bonds_at_the_saddle": "Ti–C 3.96 Å", "log10_prefactor": 12.6}, {"step": "cyclo[CCHCHCHCH]* → cyclo[CCCHCHCH]* + H*", "times": "10", "rev-vdW-DF2": [-1.62, 0.3, 10.9, 11.2, 11.5], "r²SCAN+rVV10": [-1.73, 0.31, 10.7, 11.1, 11.4], "optB88-vdW": [-1.61, 0.34, 10.4, 10.8, 11.1], "RPBE": [-1.49, 0.37, 10.1, 10.6, 10.9], "bonds_at_the_saddle": "C–H 1.44 Å", "log10_prefactor": 13.8}, {"step": "cyclo[CCCHCHCH]* → cyclo[CCCCHCH]* + H*", "times": "10", "rev-vdW-DF2": [-0.99, 1.29, 0.8, 2.9, 4.4], "r²SCAN+rVV10": [-1.05, 1.36, 0.0, 2.2, 3.8], "optB88-vdW": [-0.93, 1.37, -0.1, 2.2, 3.8], "RPBE": [-0.78, 1.44, -0.9, 1.5, 3.3], "bonds_at_the_saddle": "C–H 1.68 Å", "log10_prefactor": 14.2}, {"step": "CH3* → CH2* + H*", "times": "5", "rev-vdW-DF2": [-0.64, 1.09, 3.4, 5.2, 6.5], "r²SCAN+rVV10": [-0.66, 1.12, 3.1, 4.9, 6.2], "optB88-vdW": [-0.59, 1.14, 2.8, 4.7, 6.1], "RPBE": [-0.45, 1.13, 2.9, 4.8, 6.1], "bonds_at_the_saddle": "C–H 1.54 Å", "log10_prefactor": 14.8}, {"step": "2 CH2* → C2H4*", "times": "5", "rev-vdW-DF2": [0.51, 1.75, -7.0, -3.7, -1.3], "r²SCAN+rVV10": [0.52, 1.85, -8.0, -4.5, -2.1], "optB88-vdW": [0.42, 1.67, -6.2, -3.0, -0.8], "RPBE": [0.17, 1.54, -4.8, -1.8, 0.2], "bonds_at_the_saddle": "C–C 2.28 Å", "log10_prefactor": 11.7}, {"step": "C2H4* → C2H4(g)", "times": "5", "rev-vdW-DF2": [1.95, 1.95, -3.6, 0.0, 2.5], "r²SCAN+rVV10": [2.11, 2.11, -5.4, -1.5, 1.2], "optB88-vdW": [1.86, 1.86, -2.7, 0.7, 3.1], "RPBE": [1.07, 1.07, 5.8, 7.7, 9.1], "log10_prefactor": 17.1}, {"step": "Ti* → Ti(s)", "times": "5", "reaction_energy_eV": {"rev-vdW-DF2": 0.0, "r²SCAN+rVV10": -0.03, "optB88-vdW": -0.03, "RPBE": 0.03}}, {"step": "Ti(s) + Si* → TiSi(s)", "times": "5", "reaction_energy_eV": {"rev-vdW-DF2": -1.29, "r²SCAN+rVV10": -1.45, "optB88-vdW": -1.22, "RPBE": -1.39}}, {"step": "5/2 TiSi(s) → 1/2 Ti5Si3(s) + Si*", "times": "2", "reaction_energy_eV": {"rev-vdW-DF2": 0.51, "r²SCAN+rVV10": 0.6, "optB88-vdW": 0.47, "RPBE": 0.6}}]}, {"dose": "Si3H8", "sum": "13/2 Si3H8(g) + 10 cyclo[CCCCHCH]* + 40 H* → 10 cyclo[CH(SiH3)CHCHCHCH](g) + 3 H2(g) + 13/2 SiH4(g) + 3 Si*", "steps": [{"step": "Si3H8(g) → Si3H8*", "times": "13/2", "rev-vdW-DF2": [-2.64, 0.0, 4.9, 4.9, 4.8], "r²SCAN+rVV10": [-2.74, 0.0, 4.9, 4.9, 4.8], "optB88-vdW": [-2.53, 0.0, 4.9, 4.9, 4.8], "RPBE": [-1.47, 0.0, 4.9, 4.9, 4.8]}, {"step": "Si3H8* → SiH3SiH2SiH2* + H*, with no saddle by assumption", "times": "13/2", "note": "Many starts of Si3H8* fell apart as they relaxed on the learned potential PET-MAD, so the simulation lets it split and rejoin with no saddle, beside any path that has one. DFT didn't test that.", "reaction_energy_eV": {"rev-vdW-DF2": -1.97, "r²SCAN+rVV10": -2.09, "optB88-vdW": -1.71, "RPBE": -1.51}}, {"step": "SiH3SiH2SiH2* → SiH3SiH2* + SiH2*", "times": "13/2", "note": "Its top isn't a converged saddle, but is held where a learned potential's was.", "rev-vdW-DF2": [-0.8, 0.78, 4.7, 6.2, 7.2], "r²SCAN+rVV10": [-0.81, 0.79, 4.7, 6.1, 7.2], "optB88-vdW": [-0.9, 0.86, 3.9, 5.5, 6.6], "RPBE": [-0.72, 0.88, 3.7, 5.3, 6.5], "log10_prefactor": 13.0}, {"step": "SiH3SiH2* → SiH2* + SiH3*", "times": "13/2", "rev-vdW-DF2": [-1.0, 0.58, 7.2, 8.2, 8.9], "r²SCAN+rVV10": [-1.01, 0.65, 6.4, 7.6, 8.4], "optB88-vdW": [-0.93, 0.6, 7.0, 8.0, 8.8], "RPBE": [-0.76, 0.66, 6.3, 7.5, 8.3], "bonds_at_the_saddle": "Si–Si 4.28 Å", "log10_prefactor": 13.3}, {"step": "SiH2* → SiH* + H*", "times": "3", "rev-vdW-DF2": [-0.86, 0.38, 9.8, 10.5, 10.9], "r²SCAN+rVV10": [-0.9, 0.35, 10.1, 10.7, 11.1], "optB88-vdW": [-0.84, 0.41, 9.5, 10.2, 10.7], "RPBE": [-0.8, 0.33, 10.3, 10.9, 11.3], "bonds_at_the_saddle": "Si–H 2.12 Å", "log10_prefactor": 13.8}, {"step": "SiH* → Si* + H*", "times": "3", "rev-vdW-DF2": [-0.9, 0.25, 10.6, 11.0, 11.3], "r²SCAN+rVV10": [-0.99, 0.23, 10.7, 11.1, 11.4], "optB88-vdW": [-0.88, 0.27, 10.3, 10.7, 11.1], "RPBE": [-0.83, 0.26, 10.5, 10.9, 11.2], "bonds_at_the_saddle": "Si–H 2.11 Å", "log10_prefactor": 13.2}, {"step": "cyclo[CCCCHCH]* + H* → cyclo[CCCHCHCH]*", "times": "10", "rev-vdW-DF2": [0.99, 2.27, -10.6, -6.4, -3.4], "r²SCAN+rVV10": [1.05, 2.41, -12.0, -7.6, -4.5], "optB88-vdW": [0.93, 2.3, -10.9, -6.6, -3.6], "RPBE": [0.78, 2.22, -10.0, -5.9, -3.0], "bonds_at_the_saddle": "C–H 1.68 Å", "log10_prefactor": 13.6}, {"step": "cyclo[CCCHCHCH]* + H* → cyclo[CCHCHCHCH]*", "times": "10", "rev-vdW-DF2": [1.62, 1.91, -6.7, -3.2, -0.8], "r²SCAN+rVV10": [1.73, 2.04, -8.1, -4.3, -1.7], "optB88-vdW": [1.61, 1.95, -7.1, -3.6, -1.0], "RPBE": [1.49, 1.86, -6.1, -2.7, -0.3], "bonds_at_the_saddle": "C–H 1.44 Å", "log10_prefactor": 13.6}, {"step": "cyclo[CCHCHCHCH]* + H* → (Cp)*", "times": "10", "rev-vdW-DF2": [0.9, 1.66, -4.7, -1.6, 0.6], "r²SCAN+rVV10": [1.01, 1.79, -6.0, -2.7, -0.4], "optB88-vdW": [0.83, 1.65, -4.6, -1.5, 0.7], "RPBE": [0.69, 1.54, -3.4, -0.5, 1.5], "bonds_at_the_saddle": "C–H 1.53 Å", "log10_prefactor": 13.0}, {"step": "(Cp)* + SiH2* → cyclo[CH(SiH2)CHCHCHCH]*", "times": "10", "rev-vdW-DF2": [1.04, 1.38, -1.4, 1.1, 2.9], "r²SCAN+rVV10": [0.99, 1.32, -0.8, 1.7, 3.4], "optB88-vdW": [0.94, 1.4, -1.7, 0.9, 2.7], "RPBE": [0.57, 1.3, -0.5, 1.8, 3.5], "bonds_at_the_saddle": "Si–C 2.42 Å", "log10_prefactor": 13.3}, {"step": "cyclo[CH(SiH2)CHCHCHCH]* + H* → cyclo[CH(SiH3)CHCHCHCH]*, with no saddle by assumption", "times": "10", "note": "Many starts of cyclo[CH(SiH3)CHCHCHCH]* fell apart as they relaxed on the learned potential PET-MAD, so the simulation lets it split and rejoin with no saddle, beside any path that has one. DFT didn't test that.", "reaction_energy_eV": {"rev-vdW-DF2": 1.32, "r²SCAN+rVV10": 1.37, "optB88-vdW": 1.27, "RPBE": 0.93}}, {"step": "cyclo[CH(SiH3)CHCHCHCH]* → cyclo[CH(SiH3)CHCHCHCH](g)", "times": "10", "rev-vdW-DF2": [2.68, 2.68, -10.0, -5.1, -1.7], "r²SCAN+rVV10": [2.84, 2.84, -11.8, -6.6, -3.0], "optB88-vdW": [2.58, 2.58, -9.0, -4.3, -1.0], "RPBE": [1.64, 1.64, 1.1, 4.0, 6.1], "log10_prefactor": 18.4}, {"step": "SiH3* + H* → SiH4*, with no saddle by assumption", "times": "13/2", "note": "Many starts of SiH4* fell apart as they relaxed on the learned potential PET-MAD, so the simulation lets it split and rejoin with no saddle, beside any path that has one. DFT didn't test that.", "reaction_energy_eV": {"rev-vdW-DF2": 1.04, "r²SCAN+rVV10": 1.08, "optB88-vdW": 1.04, "RPBE": 0.99}}, {"step": "SiH4* → SiH4(g)", "times": "13/2", "rev-vdW-DF2": [2.4, 2.4, -8.9, -4.5, -1.4], "r²SCAN+rVV10": [2.57, 2.57, -10.7, -6.0, -2.7], "optB88-vdW": [2.27, 2.27, -7.5, -3.3, -0.4], "RPBE": [1.66, 1.66, -0.9, 2.1, 4.2], "log10_prefactor": 16.6}, {"step": "2 H* → H2*", "times": "3", "rev-vdW-DF2": [2.3, 2.41, -12.1, -7.6, -4.4], "r²SCAN+rVV10": [2.49, 2.59, -14.1, -9.2, -5.8], "optB88-vdW": [2.28, 2.4, -12.1, -7.5, -4.4], "RPBE": [2.16, 2.29, -10.9, -6.5, -3.5], "bonds_at_the_saddle": "H–H 0.84 Å", "log10_prefactor": 13.6}, {"step": "H2* → H2(g)", "times": "3", "rev-vdW-DF2": [0.38, 0.38, 10.9, 11.4, 11.8], "r²SCAN+rVV10": [0.42, 0.42, 10.5, 11.1, 11.5], "optB88-vdW": [0.36, 0.36, 11.2, 11.7, 12.0], "RPBE": [0.17, 0.17, 13.0, 13.1, 13.1], "log10_prefactor": 14.8}]}]}, "competing_reactions": {"fastest_steps_of_each_reactant_and_ligand": {"Ti(CH3)2Cp2*": [{"step": "Ti(CH3)2Cp2* → Ti(CH2)(CH3)Cp2* + H*", "values": "as above"}, {"step": "Ti(CH3)2Cp2* → Ti(cyclo[CCHCHCHCH])(CH3)2(Cp)* + H*", "rev-vdW-DF2": [-1.57, 0.46, 8.7, 9.4, 9.9], "r²SCAN+rVV10": [-1.55, 0.54, 7.9, 8.7, 9.3], "optB88-vdW": [-1.44, 0.47, 8.6, 9.3, 9.8], "RPBE": [-0.82, 0.74, 5.7, 6.9, 7.8], "bonds_at_the_saddle": "C–H 1.72 Å", "log10_prefactor": 13.4}, {"step": "Ti(CH3)2Cp2* → Ti(CH3)2(Cp)* + (Cp)*", "note": "Its top isn't a converged saddle, but is held where a learned potential's was.", "rev-vdW-DF2": [-2.51, 8.4, 9.2, 9.7], "r²SCAN+rVV10": [-2.44, 0.42, 8.6, 9.3, 9.8], "optB88-vdW": [-2.22, 0.42, 8.6, 9.4, 9.9], "RPBE": [-1.46, 8.4, 9.2, 9.7], "log10_prefactor": 13.1}, {"step": "Ti(CH3)2Cp2* → Ti(CH3)2Cp2(g)", "rev-vdW-DF2": [1.81, 1.81, -1.1, 2.2, 4.6], "r²SCAN+rVV10": [1.92, 1.92, -2.3, 1.3, 3.7], "optB88-vdW": [1.82, 1.82, -1.2, 2.2, 4.5], "RPBE": [0.14, 0.14, 13.0, 13.1, 13.1], "log10_prefactor": 18.2}], "Si3H8*": [{"step": "Si3H8* → SiH3SiH2SiH2* + H*, with no saddle by assumption", "values": "as above"}, {"step": "Si3H8* → SiH3SiH2* + SiH3*", "note": "Its lowest proposed path had no saddle. Any further barrier is the height of a pose on that path over the lowest one.", "rev-vdW-DF2": [-2.12, 0.0, 12.5, 12.3, 12.2], "r²SCAN+rVV10": [-2.24, 0.0, 12.0, 11.9, 11.9], "optB88-vdW": [-2.01, 0.0, 11.7, 11.7, 11.7], "RPBE": [-1.74, 0.19, 9.6, 9.9, 10.2], "log10_prefactor": 12.3}, {"step": "Si3H8* → SiH3SiHSiH3* + H*", "rev-vdW-DF2": [-1.69, 0.27, 10.4, 10.9, 11.2], "r²SCAN+rVV10": [-1.8, 0.31, 10.0, 10.5, 10.9], "optB88-vdW": [-1.61, 0.26, 10.5, 11.0, 11.3], "RPBE": [-1.41, 0.29, 10.2, 10.7, 11.1], "bonds_at_the_saddle": "Si–H 2.44 Å", "log10_prefactor": 13.3}, {"step": "Si3H8* → Si3H8(g)", "rev-vdW-DF2": [2.64, 2.64, -9.7, -4.9, -1.5], "r²SCAN+rVV10": [2.74, 2.74, -10.8, -5.8, -2.3], "optB88-vdW": [2.53, 2.53, -8.5, -3.9, -0.7], "RPBE": [1.47, 1.47, 2.8, 5.4, 7.3], "log10_prefactor": 18.3}], "CH3*": [{"step": "CH3* → CH2* + H*", "values": "as above"}, {"step": "CH3* → CH3(g)", "rev-vdW-DF2": [3.22, 3.22, -16.3, -10.5, -6.4], "r²SCAN+rVV10": [3.15, 3.15, -15.5, -9.9, -5.9], "optB88-vdW": [3.12, 3.12, -15.3, -9.7, -5.7], "RPBE": [2.5, 2.5, -8.7, -4.2, -1.1], "log10_prefactor": 17.8}], "(Cp)*": [{"step": "(Cp)* → cyclo[CCHCHCHCH]* + H*", "rev-vdW-DF2": [-0.9, 0.76, 6.1, 7.3, 8.1], "r²SCAN+rVV10": [-1.01, 0.78, 5.9, 7.1, 8.0], "optB88-vdW": [-0.83, 0.82, 5.4, 6.8, 7.7], "RPBE": [-0.69, 0.85, 5.1, 6.5, 7.4], "bonds_at_the_saddle": "C–H 1.53 Å", "log10_prefactor": 14.0}]}, "the_precursor_alone": {"about": "One dose and purge of the precursor on the clean face at 400 °C, in rev-vdW-DF2's simulation.", "gases_given_off_less_taken_up_per_nm2": {"H2(g)": 3.4, "Ti(CH3)2Cp2(g)": -0.81}, "left_on_each_nm2": {"H*": 2.1, "cyclo[CCCCHCH]*": 1.6, "C*": 0.82, "Ti*": 0.81, "C2H2*": 0.39}, "one_of_its_routes": "Ti(CH3)2Cp2(g) → Ti* + 2 cyclo[CCCCHCH]* + 5 H2(g) + C2H2*", "steps": [{"step": "Ti(CH3)2Cp2(g) → Ti(CH3)2Cp2*", "values": "as above"}, {"step": "Ti(CH3)2Cp2* → Ti(CH3)2(Cp)* + (Cp)*", "values": "as above"}, {"step": "Ti(CH3)2(Cp)* → Ti(CH3)(Cp)* + CH3*", "rev-vdW-DF2": [-0.91, 0.41, 7.9, 8.6, 9.2], "r²SCAN+rVV10": [-0.93, 0.49, 7.1, 8.0, 8.6], "optB88-vdW": [-0.85, 7.6, 8.4, 9.0], "RPBE": [-0.77, 0.49, 7.0, 7.9, 8.6], "bonds_at_the_saddle": "Ti–C 2.78 Å", "log10_prefactor": 12.3}, {"step": "Ti(CH3)(Cp)* → Ti(Cp)* + CH3*", "rev-vdW-DF2": [-0.81, 0.61, 6.2, 7.5, 8.4], "r²SCAN+rVV10": [-0.83, 0.68, 5.4, 6.9, 7.9], "optB88-vdW": [-0.84, 0.6, 6.4, 7.6, 8.5], "RPBE": [-1.29, 0.27, 9.9, 10.5, 11.0], "bonds_at_the_saddle": "Ti–C 2.62 Å", "log10_prefactor": 12.9}, {"step": "Ti(Cp)* → Ti(cyclo[CCHCHCHCH])* + H*", "values": "as above"}, {"step": "Ti(cyclo[CCHCHCHCH])* → Ti* + cyclo[CCHCHCHCH]*", "values": "as above"}, {"step": "(Cp)* → cyclo[CCHCHCHCH]* + H*", "values": "as above"}, {"step": "cyclo[CCHCHCHCH]* → cyclo[CCCHCHCH]* + H*", "times": "2", "values": "as above"}, {"step": "cyclo[CCCHCHCH]* → cyclo[CCCCHCH]* + H*", "times": "2", "values": "as above"}, {"step": "CH3* → CH2* + H*", "times": "2", "values": "as above"}, {"step": "CH2* → CH* + H*", "times": "2", "rev-vdW-DF2": [-0.99, 0.52, 7.9, 8.8, 9.3], "r²SCAN+rVV10": [-1.1, 0.53, 7.8, 8.6, 9.2], "optB88-vdW": [-1.02, 0.53, 7.8, 8.7, 9.3], "RPBE": [-1.0, 0.49, 8.2, 9.0, 9.6], "bonds_at_the_saddle": "C–H 1.58 Å", "log10_prefactor": 13.3}, {"step": "2 CH* → C2H2*", "rev-vdW-DF2": [-0.47, 1.39, -2.3, 0.3, 2.1], "r²SCAN+rVV10": [-0.4, 1.49, -3.4, -0.6, 1.3], "optB88-vdW": [-0.41, 1.38, -2.3, 0.3, 2.2], "RPBE": [-0.48, 1.34, -1.8, 0.7, 2.5], "bonds_at_the_saddle": "C–C 2.36 Å", "log10_prefactor": 12.5}, {"step": "2 H* → H2*", "times": "5", "values": "as above"}, {"step": "H2* → H2(g)", "times": "5", "values": "as above"}]}, "by_thermodynamics": {"about": "Each reactant's most favourable overall reaction by itself or with the film, whatever its rate, among the calculated solids and this network's gases, by rev-vdW-DF2's free energy at 300 °C.", "Ti(CH3)2Cp2": {"reaction": "76/5 Ti5Si3(s) + Ti(CH3)2Cp2(g) → 57/5 Ti5Si4(s) + 8 TiH2(s) + 12 TiC(s)", "electronic energy, and free energy at 200, 300 and 400 °C with each gas at 1 bar, in eV": {"rev-vdW-DF2": [-22.35, -21.2, -20.69, -20.15], "r²SCAN+rVV10": [-23.09, -21.93, -21.42, -20.89], "optB88-vdW": [-23.26, -22.11, -21.6, -21.06], "RPBE": [-13.84, -12.68, -12.17, -11.64]}, "agreement": "The functionals agree on the sign at 300 °C, where they differ by up to 9.43 eV, or 50% of its mean size."}, "Si3H8": {"reaction": "31/5 Ti5Si3(s) + Si3H8(g) → 27/5 Ti5Si4(s) + 4 TiH2(s)", "electronic energy, and free energy at 200, 300 and 400 °C with each gas at 1 bar, in eV": {"rev-vdW-DF2": [-7.47, -5.71, -5.37, -5.02], "r²SCAN+rVV10": [-7.62, -5.86, -5.52, -5.17], "optB88-vdW": [-7.31, -5.55, -5.21, -4.86], "RPBE": [-4.92, -3.16, -2.82, -2.47]}, "agreement": "The functionals agree on the sign at 300 °C, where they differ by up to 2.70 eV, or 57% of its mean size."}}, "decomposition_in_the_gas": {"method": "Single points in Gaussian bases in our DFT code, on PBE0-D3(BJ) structures, for the single steps that a search with the learned potential OrbMol-v2 found likeliest. Saddles have transition-state theory's rates, and bonds that break without one a ceiling, from rejoining at every collision. The rates are for 10 Pa of the vapour in 100 Pa of N2, and are forward ones alone, so less is lost where the products rejoin. Surfaces, chains and routes of several steps aren't counted, and can be far faster. Against 5 measured rates of silanes' and aluminium alkyls' eliminations at high pressure, the rates were off by a mean factor of 18.1 in ωB97M-V, 19.8 in PBE0-D3(BJ) and 86.0 in r²SCAN-D4. As free-energy barriers, in ωB97M-V, 8 differences between them of over 0.2 eV (0.68 on average) were 29% off, and 100% had the right sign. So ωB97M-V missed our pass mark (tenfold, with differences under 50% off and 85% right in sign). No transition metal's rate was checked, nor the slowing at low pressure. These rates aren't in the simulation.", "Ti(CH3)2Cp2": {"fastest_at_400_°C": "Ti(CH3)2Cp2 → Ti(CH3)Cp2 + CH3", "log10 of a ceiling on the calculated channels' forward rate per second at 200, 300 and 400 °C": {"ωB97M-V": [1.0, 4.1, 6.0], "PBE0-D3(BJ)": [1.0, 4.1, 6.0], "r²SCAN-D4": [0.5, 3.6, 5.8], "ωB97M(2)": [-0.6, 2.1, 4.5], "CCSD(T)": [-0.4, 2.2, 4.4]}}, "Si3H8": {"fastest_at_400_°C": "Si3H8 → SiH3SiH + SiH4", "log10 of a ceiling on the calculated channels' forward rate per second at 200, 300 and 400 °C": {"ωB97M-V": [-6.4, -2.3, 0.6], "PBE0-D3(BJ)": [-8.8, -4.2, -1.2], "r²SCAN-D4": [-8.9, -4.2, -1.1], "ωB97M(2)": [-6.9, -2.7, 0.2], "CCSD(T)": [-7.0, -2.7, 0.2]}}}}, "simulated_growth": {"about": "Simulated every 25 °C. Growth is the metal's atoms a nm² in the last cycle, and counts from 0.15. It's unlimited, as in chemical vapour deposition, if it's over 30 or if a dose of the precursor by itself still deposits over a quarter as much after 200 to 1,900 s of it, on the shared steps, which lack any traps or routes that this cycle's add. That deposit may then still be changing, by tenfold or more. What one reactant deposits otherwise is named at about that share, and etching is a net loss of the metal. Such rates assume an endless supply of gas. Self-limited growth needn't be saturated, since the cycle may clear the residues that stop a reactant by itself. A window is where growth is self-limited, the metal's share of the deposit is within 9 at.% of the film's, the precursor doesn't go on depositing with its residues, and no foreign solid is named. One is named only if it's favoured at the end of every dose (in unlimited growth, of the precursor's), among the elements and the incomplete set of compounds, nearly all binary, that were calculated. The face also has to hold over one atom a nm² of each of its foreign elements, even if only in whole ligands, so a solid may be favoured within a window too. Of several, the one that gains most for each of its atoms is named, though another may be more stable. All four functionals put every checked deposition from a halide, a carbonyl or RuO4 too far uphill, by about half of its enthalpy's mean size, so a lack of growth, or etching, may be false even where they agree.", "doubt": "The precursor's carbon has no sink in the model's main runs, so any that stays shuts the face, and limits the growth by assumption. A lack of deposition by the precursor alone, or a window's upper end, is therefore no sign that it's stable. In the other limit, if its carbon can also become graphite with no barrier, which may be too easy, the precursor alone still stops up to 650 °C in rev-vdW-DF2. Other residues, or fragments that don't reach bare C, can still shut the face, so that is no sign of stability either.", "rev-vdW-DF2": {"outcomes": {"50 to 75 °C": "no growth of Ti5Si3, with solid TiH2 favoured", "100 °C": "no growth of Ti5Si3, with solid TiC favoured", "125 to 150 °C": "no growth of Ti5Si3", "175 to 650 °C": "no growth of Ti5Si3, with solid SiC favoured"}, "°C": [100, 150, 200, 250, 300, 350, 400], "Ti in a cycle": [0, 0, 0, 0, 0, 0, 0], "Si in a cycle": [0.0051, 0, 0, 0, 0, 0, 0], "Ti from the precursor alone, with no sink for its carbon": [0, 0, 0, 0, 0, 0, 0], "Ti from the precursor alone, if its residues can form solids, and its carbon graphite, with no barrier": [0, 0, 0, 0, 0, 0, 0], "still_changing_in_the_last_cycle": "125 °C", "C left in broken ligands by its first dose": [9.3, 9.4, 9.4, 9.1, 9.2, 10, 9.8], "at_400_°C_where_the_cycles_give_no_growth": {"left_on_each_nm2": {"Si*": 17, "C*": 3.3, "H*": 2.1, "CHCHC*": 0.89}}}, "r²SCAN+rVV10": {"outcomes": {"50 to 125 °C": "no growth of Ti5Si3, with solid TiH2 favoured", "150 to 175 °C": "no growth of Ti5Si3", "200 to 650 °C": "no growth of Ti5Si3, with solid SiC favoured"}, "°C": [100, 150, 200, 250, 300, 350, 400], "Ti in a cycle": [0, 0, 0, 0, 0, 0, 0], "Si in a cycle": [0, 0, 0.0079, 0, 0, 0], "Ti from the precursor alone, with no sink for its carbon": [0, 0, 0, 0, 0, 0, 0], "Ti from the precursor alone, if its residues can form solids, and its carbon graphite, with no barrier": [0, 0, 0, 0, 0, 0, 0], "C left in broken ligands by its first dose": [9.0, 9.5, 9.6, 9.2, 9.1, 9.5, 10], "at_400_°C_where_the_cycles_give_no_growth": {"left_on_each_nm2": {"Si*": 17, "H*": 2.1, "C*": 1.9, "cyclo[CCCCHCH]*": 1.6}}}, "optB88-vdW": {"outcomes": {"50 to 100 °C": "no growth of Ti5Si3, with solid TiH2 favoured", "125 to 150 °C": "no growth of Ti5Si3", "175 to 650 °C": "no growth of Ti5Si3, with solid SiC favoured"}, "°C": [100, 150, 200, 250, 300, 350, 400], "Ti in a cycle": [0, 0, 0, 0, 0, 0, 0], "Si in a cycle": [0, 0, 0, 0, 0, 0, 0], "Ti from the precursor alone, with no sink for its carbon": [0, 0, 0, 0, 0, 0, 0], "Ti from the precursor alone, if its residues can form solids, and its carbon graphite, with no barrier": [0, 0, 0, 0, 0, 0, 0], "still_changing_in_the_last_cycle": "225 °C", "C left in broken ligands by its first dose": [9.3, 9.4, 9.4, 9.2, 9.6, 11, 10], "at_400_°C_where_the_cycles_give_no_growth": {"left_on_each_nm2": {"Si*": 17, "C*": 2.4, "H*": 2.0, "cyclo[CCCCHCH]*": 1.3}}}, "RPBE": {"outcomes": {"50 to 650 °C": "no growth of Ti5Si3"}, "°C": [100, 150, 200, 250, 300, 350, 400], "Ti in a cycle": [0, 0, 0, 0, 0, 0, 0], "Si in a cycle": [0, 0, 0, 0, 0, 0, 0], "Ti from the precursor alone, with no sink for its carbon": [0, 0, 0, 0, 0, 0, 0], "Ti from the precursor alone, if its residues can form solids, and its carbon graphite, with no barrier": [0, 0, 0, 0, 0, 0, 0], "C left in broken ligands by its first dose": [0, 0.0052, 0.011, 0.02, 0.034, 0.052, 0.079], "at_400_°C_where_the_cycles_give_no_growth": {"left_on_each_nm2": {"Si*": 17, "C*": 2.1, "H*": 1.9}}}, "rev-vdW-DF2, if every adsorbate crowds every other": {"50 to 125 °C": "no growth of Ti5Si3, with solid TiC favoured", "150 to 650 °C": "no growth of Ti5Si3, with solid SiC favoured"}}, "one_simulated_cycle": {"about": "Cycle 100 of rev-vdW-DF2's simulation at 400 °C, on each nm². Only the largest amounts are given.", "doses": [{"dose": "Ti(CH3)2Cp2", "gases_given_off_less_taken_up": {}, "left_after_its_purge": {"Si*": 17, "C*": 3.3, "H*": 2.1, "CHCHC*": 0.89, "cyclo[CCCCHCH]*": 0.76}, "change_in_solids": {}}, {"dose": "Si3H8", "gases_given_off_less_taken_up": {}, "left_after_its_purge": {"Si*": 17, "C*": 3.3, "H*": 2.1, "CHCHC*": 0.89, "cyclo[CCCCHCH]*": 0.75}, "change_in_solids": {}}]}, "simulated_window_up_to_400_°C": {"rev-vdW-DF2": "none", "r²SCAN+rVV10": "none", "optB88-vdW": "none", "RPBE": "none", "agreement": "No functional has one.", "rev-vdW-DF2, if every adsorbate crowds every other": "none", "rev-vdW-DF2, if the steps whose tops weren't found have no barrier": "none"}}